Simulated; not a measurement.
{"formula": "Mg5AgAl", "space_group": "C2/c", "property": "relaxed structure and formation energy", "method": {"name": "r²SCAN", "program": "dft", "known_error": "On alloys and other crystals with few anions or none in our tests, it missed measured formation enthalpies by 0.05 eV per atom and volumes by 1.5% on average. Its competing phases and elements may have used any of our builds. Put on one zero, their energies agreed within 0.13 meV per atom in nine of ten, but about one magnetic run in fifty ended in another state."}, "notes": ["A learned potential took the relaxation's first steps, and DFT finished it. No distortion of lower symmetry was looked for, except any that an order of spins or orbitals brings, so the crystal may be unstable against one.", "The hull is built from a list of measured and predicted phases of these elements, in the same method. Most of those were relaxed by a learned potential and then loosely by DFT, which in a few left the potential's cell as it was.", "In our tests the cohesive energies of 22 transition metals missed by 0.4 eV per atom on average, and a compound carries its elements' errors in proportion.", "The states at the Fermi level are averaged over about 0.1 eV.", "A label such as Mg1 counts that element's sites, in the structure's order.", "The formation energy is relative to hcp Mg, fcc Ag and fcc Al.", "Our list of phases has no other structure of this formula, so none was compared."], "structure": {"cell": {"a": 10.324, "b": 10.531, "c": 5.516, "beta": 105.29}, "sites": [["Mg", "4e", 0, 0.2752, 0.25], ["Mg", "8f", 0.145, 0.1918, 0.8152], ["Mg", "8f", 0.251, 0.4218, 0.6098], ["Ag", "4a", 0, 0, 0], ["Al", "4e", 0, 0.5589, 0.25]], "relaxed_in": "r²SCAN", "before_relaxation": {"source": "a calculated one from the Alexandria database", "space_group": "C2/c", "cell": {"a": 10.404, "b": 10.526, "c": 5.592, "beta": 105.43}, "sites": [["Mg", "4e", 0, 0.275, 0.25], ["Mg", "8f", 0.1451, 0.1933, 0.8144], ["Mg", "8f", 0.2493, 0.4225, 0.6075], ["Ag", "4a", 0, 0, 0], ["Al", "4e", 0, 0.5554, 0.25]]}}, "values": {"formation_energy_eV_per_atom": -0.015, "energy_above_hull_meV_per_atom": 70, "cohesive_energy_eV_per_atom": 2.16, "band_gap_eV": 0.0, "states_at_fermi_level_per_eV_per_atom": 0.37, "unenhanced_sommerfeld_coefficient_mJ_per_K2_per_mol_of_atoms": 0.87, "density_g_per_cm3": 2.94, "volume_Å3_per_atom": 20.66, "magnetic_order": "none", "dimensions_of_bonding": 3, "is_polar": false, "nearest_neighbours_Å": {"Ag–Ag": 2.76, "Mg–Ag": 2.82, "Mg–Al": 2.9}, "neighbours": {"Mg1": "3 Al (1 at 2.99 and 2 at 3.26 Å), 8 Mg (4 at 3.21, 2 at 3.23 and 2 at 3.26 Å) and 2 Ag at 3.21 Å", "Mg2": "2 Ag at 2.82 and 2.86 Å, 8 Mg at 2.83 to 3.29 Å and 1 Al at 3.00 Å", "Mg3": "2 Al at 2.90 and 3.17 Å, 2 Ag at 2.91 and 3.00 Å and 8 Mg at 3.00 to 3.29 Å", "Ag": "2 Ag at 2.76 Å and 10 Mg at 2.82 to 3.21 Å [icosahedron]", "Al": "9 Mg at 2.90 to 3.26 Å and 2 Al at 3.02 Å"}, "lowest_mixture_of_other_formulas": [{"formula": "Mg26Ag7", "space_group": "Fm-3", "share_of_atoms": 0.625, "formation_energy_eV_per_atom": -0.117, "structure_is_from": "the Materials Project"}, {"formula": "Mg3Al2", "space_group": "P4_132", "share_of_atoms": 0.344, "formation_energy_eV_per_atom": -0.018, "structure_is_from": "OQMD"}, {"formula": "Mg3Ag2Al", "space_group": "Fd-3m", "share_of_atoms": 0.031, "formation_energy_eV_per_atom": -0.174, "structure_is_by_analogy": true}], "energy_above_that_mixture_meV_per_atom": 70}, "notes_on_the_results": {"notes": ["No moments survive from a start with parallel spins."]}, "run_times": {"relaxation_and_ground_state": ["The learned potential PET-MAD, first guess at the structure, which DFT may not use (14 atoms): 15 s on 4 vCPUs (AMD EPYC).", "r²SCAN single point, 2 runs (14 atoms): 18 s (36 k-points, spin-polarised) and 37 s (120 k-points, light settings) on 4 vCPUs.", "r²SCAN single point, 2 runs (14 atoms): 9 s (324 k-points) and 10 s (120 k-points, spin-polarised, light settings) on 16 vCPUs (AMD EPYC).", "r²SCAN relaxation (14 atoms, 144 k-points, 5 steps): 11 s on 16 vCPUs (AMD EPYC).", "r²SCAN single point with band energies (14 atoms, 180 k-points, bands at 222 k-points): 15 s on 16 vCPUs (AMD EPYC).", "Together these used 17 vCPU-minutes."]}}